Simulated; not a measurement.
{"property": "binding energies and charge levels of a defect pair", "host": "Hf₀.₅Zr₀.₅O₂ in hafnia's polar orthorhombic form, with Hf and Zr in alternate (001) planes", "formula": "HfZrO4", "space_group": "Pc", "defect": "Ta on a site of Hf next to Y on a site of Hf", "symbol": "Ta_Hf–Y_Hf", "method": "The defects' values and the gaps are calculated by DFT, and not measured. The main ones are the hybrid HSE06's, with PBE0's and r²SCAN's beside them where those were obtained. The program is the DFT code, a plane-wave PAW code, at 420 eV, with one mean-value k-point in each supercell. In every functional the cell is held at r²SCAN's lattice, and the host's sites and the distances between them are r²SCAN's. At each charge r²SCAN relaxed many starts in the small cell (sites, bonds made or broken, spins and random moves), and the best of those in the main cell. HSE06 then relaxed the best few at the charges that might be stable, with further starts where a carrier might settle on one atom. PBE0, whose gap is wider, relaxed HSE06's lowest states again. Charged cells have Kumagai and Oba's correction (Phys. Rev. B 89, 195205), by our own code, with the static permittivity. Band edges are the perfect crystal's in the same functional, a hybrid's from a coarse mesh plus r²SCAN's change to a fine one, and they aren't shifted to the measured gap. As a check of the size, r²SCAN's lowest structures were relaxed again in the large cell. There is no spin–orbit coupling, dispersion term or vibrational energy. Each run's spin is collinear and fixed. Open shells with no net spin were tried only on dangling bonds in a covalent crystal, or where some moments had turned over by themselves. Holes on separate anions were mostly tried only with parallel spins, so their net spin is undecided.", "known_error": "Against 60 measured levels of pairs, most of them in Si and none a deep one in an oxide, this method's HSE06 missed by 0.09 eV on average and by at most 0.42, so close levels or spins may be in the wrong order, and 14 of the 60 came out metastable or at or beyond a band's edge. Against 18 measured binding energies HSE06 missed by 0.21 eV on average and by at most 0.74, nearly always binding too strongly. Other functionals' values weren't checked against measurements. Levels in wide-gap oxides and nitrides are probably less sure, since they move with the share of exact exchange. The large cell moved about 95% of r²SCAN's levels and bindings by 0.09 eV or less, though it tends to move a layered host's further. Searching 61 defects again, with three times the random moves, found a lower state in HSE06 for 5 of them, by 0.2 to 0.5 eV, and at 7 of 183 stable charges.", "definitions": "The two parts are nearest neighbours of their kinds of site, and an interstitial lies beside its partner or on an atom beside it. A binding energy is the separate parts' energy less the pair's, so it's positive where they attract. At a fixed charge the parts share it in the cheapest way that their counted states allow, which may leave a hole (h⁺) or an electron (e⁻) to the crystal. At a given Fermi level each has its own stable charge, and electrons come and go at that level. A neutral defect is the lowest of its neutral state and its charged ones with their carriers given to the crystal, at the band's edge or self-trapped. Each charge has the lowest sites, shape and spin that were found for it, so a level may join states on unlike sites. Levels are thermodynamic. Stable charges, structures and unlabelled values are HSE06's. A level at or just beyond an edge is of a localised state, and may lie inside the real gap, above all where HSE06's is too narrow. Another functional's values are for the same charges, from its own valence band, and may lie outside its own gap. They're left out where no such state was obtained in it, or its lowest isn't counted. A state isn't counted if a carrier has over 30% of its weight spread on the far half of the atoms, so shallow, hydrogen-like levels are missing, and such a donor or acceptor shows as charged across the gap. Nor is one in which the host breaks down at an extreme charge, by joining its anions with more holes than the parts bring or by further atoms leaving their sites, though most that have a milder charge's shape do count, as do most pairs with v_O at +2. Such states weren't searched in full. A state's energy is its cell's less the perfect cell's, with its electrons exchanged at the valence band's top and no reservoir for its atoms. Its nearest atoms are in Å from its middle. An atom's moment is the spin in its share of the cell, which can be a neighbour's dangling bond's. A small v is a vacancy.", "notes_with_values_in_HSE06_unless_they_name_another_method": ["At charges of +5 and above the search is much less sure in this polar host. In HSE06, like defects in polar HfO₂ and Hf₀.₅Zr₀.₅O₂ differed there by up to 2 eV.", "Some of these results are doubtful; see the notes after them."], "band_gap_eV": {"HSE06": 5.58, "PBE0": 6.35, "r2SCAN": 4.47}, "binding_energies": {"at_fixed_charge": [{"reaction": "Ta_Hf(+1) + Y_Hf(0) → Ta_Hf–Y_Hf(+1)", "binding_eV": {"HSE06": 0.05, "PBE0": 0.05, "r2SCAN": 0.06, "r2SCAN_in_the_large_cell": 0.07}}, {"reaction": "Ta_Hf(+1) + Y_Hf(-1) → Ta_Hf–Y_Hf(0)", "binding_eV": {"HSE06": 0.23, "PBE0": 0.23, "r2SCAN": 0.23, "r2SCAN_in_the_large_cell": 0.23}}, {"reaction": "Ta_Hf(0) + Y_Hf(-1) → Ta_Hf–Y_Hf(-1)", "binding_eV": {"HSE06": 0.05, "PBE0": 0.05, "r2SCAN": 0.05, "r2SCAN_in_the_large_cell": 0.05}}, {"reaction": "Ta_Hf(-3) + Y_Hf(-1) → Ta_Hf–Y_Hf(-4)", "binding_eV": {"HSE06": -0.29, "PBE0": -0.29, "r2SCAN": -0.28, "r2SCAN_in_the_large_cell": -0.34}}, {"reaction": "Ta_Hf(-4) + Y_Hf(-1) → Ta_Hf–Y_Hf(-5)", "binding_eV": {"HSE06": -0.37, "PBE0": -0.37, "r2SCAN": -0.32, "r2SCAN_in_the_large_cell": -0.36}}], "by_fermi_level_in_HSE06": [{"fermi_level": "the host's own trapped hole's", "reaction": "Ta_Hf(+1) + Y_Hf(+1) + e⁻ → Ta_Hf–Y_Hf(+1)", "binding_eV": {"HSE06": -0.08}}, {"fermi_level": "mid-gap", "reaction": "Ta_Hf(+1) + Y_Hf(-1) → Ta_Hf–Y_Hf(0)", "binding_eV": {"HSE06": 0.23}}, {"fermi_level": "the conduction band's bottom", "reaction": "Ta_Hf(-4) + Y_Hf(-1) → Ta_Hf–Y_Hf(-5)", "binding_eV": {"HSE06": -0.37}}], "between_neutral_defects_in_HSE06": {"binding_eV": {"HSE06": 4.27}, "with_their_carriers_in_the_crystal": []}}, "stable_charges_in_HSE06": [1, 0, -1, -4, -5], "charge_transition_levels": [{"transition": "(+1/0)", "above_valence_band_eV": {"HSE06": 0.41, "PBE0": 0.79, "r2SCAN": -0.13, "r2SCAN_in_the_large_cell": -0.12}, "below_conduction_band_in_HSE06_eV": 5.17}, {"transition": "(0/-1)", "above_valence_band_eV": {"HSE06": 4.83, "PBE0": 5.22, "r2SCAN": 4.11, "r2SCAN_in_the_large_cell": 4.12}, "below_conduction_band_in_HSE06_eV": 0.75}, {"transition": "(-1/-4)", "above_valence_band_eV": {"HSE06": 5.23, "PBE0": 5.63, "r2SCAN": 4.42, "r2SCAN_in_the_large_cell": 4.42}, "below_conduction_band_in_HSE06_eV": 0.35}, {"transition": "(-4/-5)", "above_valence_band_eV": {"HSE06": 5.51, "PBE0": 5.91, "r2SCAN": 4.67, "r2SCAN_in_the_large_cell": 4.68}, "below_conduction_band_in_HSE06_eV": 0.07}], "levels_of_metastable_charges_between": [{"transition": "(-1/-2)", "above_valence_band_eV": {"HSE06": 5.24, "PBE0": 5.65, "r2SCAN": 4.38, "r2SCAN_in_the_large_cell": 4.39}, "below_conduction_band_in_HSE06_eV": 0.34}, {"transition": "(-2/-3)", "above_valence_band_eV": {"HSE06": 5.3, "r2SCAN": 4.51}, "below_conduction_band_in_HSE06_eV": 0.29}, {"transition": "(-3/-4)", "above_valence_band_eV": {"HSE06": 5.16, "r2SCAN": 4.36}, "below_conduction_band_in_HSE06_eV": 0.42}], "parts_alone": {"Ta_Hf": {"stable_charges_in_HSE06": [1, 0, -1, -3, -4], "charge_transition_levels": [{"transition": "(+1/0)", "above_valence_band_eV": {"HSE06": 4.64, "PBE0": 5.03, "r2SCAN": 3.94, "r2SCAN_in_the_large_cell": 3.94}, "below_conduction_band_in_HSE06_eV": 0.94}, {"transition": "(0/-1)", "above_valence_band_eV": {"HSE06": 5.07, "PBE0": 5.48, "r2SCAN": 4.22, "r2SCAN_in_the_large_cell": 4.22}, "below_conduction_band_in_HSE06_eV": 0.51}, {"transition": "(-1/-3)", "above_valence_band_eV": {"HSE06": 5.14, "PBE0": 5.54, "r2SCAN": 4.35, "r2SCAN_in_the_large_cell": 4.33}, "below_conduction_band_in_HSE06_eV": 0.44}, {"transition": "(-3/-4)", "above_valence_band_eV": {"HSE06": 5.43, "PBE0": 5.83, "r2SCAN": 4.63, "r2SCAN_in_the_large_cell": 4.66}, "below_conduction_band_in_HSE06_eV": 0.15}], "levels_of_metastable_charges_between": [{"transition": "(-1/-2)", "above_valence_band_eV": {"HSE06": 5.23, "PBE0": 5.63, "r2SCAN": 4.44, "r2SCAN_in_the_large_cell": 4.39}, "below_conduction_band_in_HSE06_eV": 0.35}, {"transition": "(-2/-3)", "above_valence_band_eV": {"HSE06": 5.06, "PBE0": 5.45, "r2SCAN": 4.26, "r2SCAN_in_the_large_cell": 4.26}, "below_conduction_band_in_HSE06_eV": 0.53}]}, "Y_Hf": {"stable_charges_in_HSE06": [1, 0, -1], "charge_transition_levels": [{"transition": "(+1/0)", "above_valence_band_eV": {"HSE06": 0.47, "PBE0": 0.84, "r2SCAN": -0.15, "r2SCAN_in_the_large_cell": -0.12}, "below_conduction_band_in_HSE06_eV": 5.11}, {"transition": "(0/-1)", "above_valence_band_eV": {"HSE06": 0.6, "PBE0": 0.98, "r2SCAN": 0.04, "r2SCAN_in_the_large_cell": 0.05}, "below_conduction_band_in_HSE06_eV": 4.98}]}}, "states": [{"method": "HSE06", "charge": 1, "stable_for_fermi_levels_eV": [0.0, 0.41], "net_spin_μB": 1, "structure": "One Ta lies on a 7-fold site of Hf, with 7 O at 1.93 to 2.19 Å. One Y lies on a 7-fold site of Hf, with 7 O at 2.15 to 2.42 Å. Those two atoms are 3.54 Å apart. Its largest moments, in μB, are 0.56 on O and 0.38 on O.", "energy_eV": {"HSE06": 17661.047}, "of_which_Kumagai_Oba_correction_eV": -0.074, "nearest_atoms": ["Ta 1.33 -1.17 -0.02", "Y -1.33 1.17 0.02", "O 0.48 -2.79 -0.64", "O 0.05 -0.27 1.26", "O 2.36 0.13 -1.23", "O 3.03 -2.15 -0.67", "O 1.82 -2.19 1.72", "O -0.12 -0.29 -1.29", "O -2.20 2.97 -0.78", "O 2.57 0.12 1.24", "O -2.73 0.10 1.33", "O -0.73 2.19 1.93", "O -2.94 0.11 -1.30", "O 0.68 2.25 -0.79", "O 2.96 2.77 -0.74"], "next_state_found": {"method": "HSE06", "higher_by_eV": {"HSE06": 0.04}, "net_spin_μB": 1, "structure": "One Y lies on a 7-fold site of Hf, with 7 O at 2.18 to 2.34 Å. One Ta lies on a 7-fold site of Hf, with 7 O at 1.89 to 2.26 Å. Those two atoms are 3.82 Å apart. Its largest moments, in μB, are 0.79 on O."}}, {"method": "HSE06", "charge": 0, "stable_for_fermi_levels_eV": [0.41, 4.83], "net_spin_μB": 0, "structure": "One Y lies on a 7-fold site of Hf, with 7 O at 2.15 to 2.35 Å. One Ta lies on a 7-fold site of Hf, with 7 O at 1.88 to 2.23 Å. Those two atoms are 3.80 Å apart.", "energy_eV": {"HSE06": 17661.461}, "of_which_Kumagai_Oba_correction_eV": 0, "nearest_atoms": ["Y -1.35 1.34 0.03", "Ta 1.35 -1.34 -0.03", "O 0.54 0.20 -0.75", "O 2.31 -2.63 -1.24", "O 1.83 -0.35 1.69", "O 0.03 -2.29 1.20", "O 3.07 -0.38 -0.67", "O -2.25 -0.43 -0.82", "O -2.76 2.44 1.33", "O 2.59 -2.67 1.23", "O -0.23 -2.31 -1.27", "O -0.73 0.35 1.97", "O -0.17 2.74 -1.32", "O -0.01 2.76 1.31", "O -2.95 2.43 -1.31"], "next_state_found": {"method": "HSE06", "higher_by_eV": {"HSE06": 0.04}, "net_spin_μB": 0, "structure": "One Ta lies on a 7-fold site of Hf, with 7 O at 1.94 to 2.20 Å. One Y lies on a 7-fold site of Hf, with 7 O at 2.16 to 2.37 Å. Those two atoms are 3.55 Å apart."}}, {"method": "HSE06", "charge": -1, "stable_for_fermi_levels_eV": [4.83, 5.23], "net_spin_μB": 1, "structure": "One Ta lies on a 7-fold site of Hf, with 7 O at 2.02 to 2.23 Å. One Y lies on a 7-fold site of Hf, with 7 O at 2.18 to 2.35 Å. Those two atoms are 3.73 Å apart. Its largest moments, in μB, are 0.67 on Ta.", "energy_eV": {"HSE06": 17666.29}, "of_which_Kumagai_Oba_correction_eV": 0.203, "nearest_atoms": ["Ta -1.28 -1.35 -0.02", "Y 1.28 1.35 0.02", "O 0.38 -0.47 -0.76", "O -2.23 0.31 -0.73", "O -0.76 -0.28 1.72", "O -2.69 -2.28 1.27", "O -0.25 -2.76 -1.27", "O -0.09 -2.67 1.24", "O -0.13 2.45 1.33", "O -2.88 -2.29 -1.26", "O 3.12 0.31 -0.80", "O 1.89 0.36 1.97", "O 2.44 2.81 -1.31", "O 2.61 2.78 1.31", "O -0.33 2.43 -1.30"]}, {"method": "HSE06", "charge": -2, "stable_for_fermi_levels_eV": null, "net_spin_μB": 2, "structure": "One Ta lies on a 7-fold site of Hf, with 7 O at 2.10 to 2.26 Å. One Y lies on a 7-fold site of Hf, with 7 O at 2.15 to 2.36 Å. Those two atoms are 3.75 Å apart. Its largest moments, in μB, are 1.22 on Ta.", "energy_eV": {"HSE06": 17671.534}, "of_which_Kumagai_Oba_correction_eV": 0.54}, {"method": "HSE06", "charge": -3, "stable_for_fermi_levels_eV": null, "net_spin_μB": 1, "structure": "One Y lies on a 7-fold site of Hf, with 7 O at 2.19 to 2.45 Å. One Ta lies 0.41 Å from a 7-fold site of Hf, with 6 O at 2.08 to 2.30 Å. Those two atoms are 3.27 Å apart. Of the host's other atoms, these have drawn together: Zr–O from 3.23 to 2.34 Å. Its largest moments, in μB, are 0.72 on Ta.", "energy_eV": {"HSE06": 17676.831}, "of_which_Kumagai_Oba_correction_eV": 0.983}, {"method": "HSE06", "charge": -4, "stable_for_fermi_levels_eV": [5.23, 5.51], "net_spin_μB": 0, "structure": "One Y lies on a 7-fold site of Hf, with 7 O at 2.17 to 2.37 Å. One Ta lies 0.69 Å from a 7-fold site of Hf, with 5 O at 2.01 to 2.24 Å. Those two atoms are 3.60 Å apart. Of the host's other atoms, these have drawn together: O–Hf from 3.45 to 2.54 Å.", "energy_eV": {"HSE06": 17681.992}, "of_which_Kumagai_Oba_correction_eV": 1.521, "nearest_atoms": ["Y -1.41 -1.09 -0.21", "Ta 1.41 1.09 0.21", "O 0.32 0.06 -1.12", "O 2.83 0.61 -1.14", "O 1.49 0.94 2.33", "O -2.37 0.68 -1.03", "O 2.43 2.88 0.96", "O -2.87 -2.17 1.09", "O -0.17 2.49 0.97", "O -0.87 -0.12 1.75", "O -0.29 -2.54 -1.55", "O -0.16 -2.56 1.07", "O -3.04 -2.18 -1.54", "O 2.43 3.12 -1.64"], "next_state_found": {"method": "HSE06", "higher_by_eV": {"HSE06": 0.11}, "net_spin_μB": 0, "structure": "One Ta lies 0.75 Å from a 7-fold site of Hf, with 6 O at 2.03 to 2.67 Å and 1 Zr at 2.92 Å. One Y lies on a 7-fold site of Hf, with 7 O at 2.20 to 2.47 Å. Those two atoms are 3.19 Å apart. Of the host's other atoms, these have drawn together: O–Hf from 3.45 to 2.39 Å."}}, {"method": "HSE06", "charge": -5, "stable_for_fermi_levels_eV": [5.51, 5.58], "net_spin_μB": 1, "structure": "One Y lies on a 7-fold site of Hf, with 7 O at 2.18 to 2.45 Å. One Ta lies 0.66 Å from a 7-fold site of Hf, with 6 O at 2.08 to 2.72 Å and 1 Hf at 2.93 Å. Those two atoms are 3.57 Å apart. Of the host's other atoms, these have drawn together: O–Hf from 3.45 to 2.61 Å. Its largest moments, in μB, are 0.62 on Ta.", "energy_eV": {"HSE06": 17687.507}, "of_which_Kumagai_Oba_correction_eV": 2.222, "nearest_atoms": ["Y -1.41 -1.08 -0.17", "Ta 1.41 1.08 0.17", "O 0.22 0.11 -1.23", "O 2.74 0.40 -1.32", "O 1.43 0.88 2.27", "O -2.45 0.64 -1.00", "O 2.32 2.93 1.02", "O -0.36 -2.56 -1.53", "O -2.94 -2.20 1.08", "O -1.05 -0.24 1.92", "O -0.24 -2.63 1.09", "O -0.32 2.43 0.98", "O -3.10 -2.21 -1.53", "O 2.29 2.96 -1.58", "Hf 3.56 -0.91 0.02", "Zr 3.40 1.52 2.32"], "next_state_found": {"method": "HSE06", "higher_by_eV": {"HSE06": 0.18}, "net_spin_μB": 1, "structure": "One Ta lies 0.52 Å from a 7-fold site of Hf, with 6 O at 2.10 to 2.43 Å. One Y lies on a 7-fold site of Hf, with 7 O at 2.19 to 2.47 Å. Those two atoms are 3.17 Å apart. Of the host's other atoms, these have drawn together: O–Zr from 3.23 to 2.38 Å, Zr–O from 3.23 to 2.46 Å and O–Hf from 3.45 to 2.77 Å. Its largest moments, in μB, are 0.78 on Ta."}}, {"method": "HSE06", "charge": -6, "stable_for_fermi_levels_eV": null, "net_spin_μB": 0, "structure": "One Y lies on a 7-fold site of Hf, with 7 O at 2.18 to 2.57 Å. One Ta lies 0.72 Å from a 7-fold site of Hf, with 5 O at 2.06 to 2.38 Å and 1 Hf at 2.87 Å. Those two atoms are 3.41 Å apart. Of the host's other atoms, these have drawn together: Zr–O from 3.53 to 2.86 Å, O–Hf from 3.45 to 2.87 Å and O–Hf from 3.45 to 2.54 Å.", "energy_eV": {"HSE06": 17693.407}, "of_which_Kumagai_Oba_correction_eV": 2.997}, {"method": "HSE06", "charge": -7, "stable_for_fermi_levels_eV": null, "net_spin_μB": 1, "structure": "One Ta lies 0.60 Å from a 7-fold site of Hf, with 6 O at 2.11 to 2.58 Å. One Y lies 0.34 Å from a 7-fold site of Hf, with 7 O at 2.24 to 2.71 Å. Those two atoms are 3.47 Å apart. Of the host's other atoms, these have drawn together: Zr–O from 3.23 to 2.66 Å, Zr–O from 3.23 to 2.32 Å, O–Hf from 3.45 to 2.89 Å and O–Hf from 3.45 to 2.66 Å. Its largest moments, in μB, are 0.66 on Ta.", "energy_eV": {"HSE06": 17699.272}, "of_which_Kumagai_Oba_correction_eV": 3.763}, {"method": "HSE06", "charge": -8, "stable_for_fermi_levels_eV": null, "net_spin_μB": 0, "structure": "One Ta lies 0.70 Å from a 7-fold site of Hf, with 5 O at 2.08 to 2.31 Å and 1 Hf at 2.92 Å. One Y lies 0.39 Å from a 7-fold site of Hf, with 7 O at 2.24 to 2.80 Å. Those two atoms are 3.29 Å apart. Of the host's other atoms, these have drawn together: Zr–O from 3.23 to 2.36 Å, O–Hf from 3.45 to 2.48 Å and O–Hf from 3.45 to 2.50 Å. Of the host's other atoms, these have drawn apart: Hf–O from 2.13 to 2.81 Å.", "energy_eV": {"HSE06": 17705.146}, "of_which_Kumagai_Oba_correction_eV": 4.724}], "search": {"charges_tried": [-8, -7, -6, -5, -4, -3, -2, -1, 0, 1, 2, 3], "r2SCAN_relaxations_in_the_small_cell": 569, "r2SCAN_relaxations_in_the_main_cell": 73, "HSE06_relaxations": 42}, "host_crystal": {"lattice": "relaxed in r²SCAN", "primitive_cell_Å": ["0.0000 5.0513 0.0000", "-0.0078 0.0000 5.0786", "5.2656 0.0000 -0.0080"], "atoms_Å": ["Hf 0.1747 1.1744 0.0010", "Zr 5.1052 3.8692 2.5347", "Zr 2.4724 1.1821 2.5387", "Hf 2.8075 3.8769 -0.0031", "O 0.6838 2.1651 1.8207", "O 4.5383 2.8609 4.3656", "O 1.9054 2.1904 4.3696", "O 3.3166 2.8862 1.8166", "O 1.2180 4.8622 3.8199", "O 4.0558 0.1906 1.2611", "O 1.4230 4.8608 1.2651", "O 3.8508 0.1891 3.8159"], "static_permittivity_in_r2SCAN_xx_yy_zz": [20.5, 25.8, 24.5], "supercells": {"small": {"atoms": 96, "nearest_image_Å": 10.5}, "main": {"atoms": 144, "nearest_image_Å": 12.5, "matrix": [[-2, 1, -1], [1, -2, -1], [-1, -2, 1]], "k_point": [0.188, 0.187, -0.25]}, "large": {"atoms": 312, "nearest_image_Å": 16}}}, "notes_on_the_results": {"notes_with_values_in_HSE06_unless_they_name_another_method": ["Ta_Hf–Y_Hf(-4) has more electrons than such parts usually hold, near the conduction band, so some may be the host's own.", "Ta_Hf–Y_Hf(-5) has more electrons than such parts usually hold, near the conduction band, so some may be the host's own.", "Ta_Hf–Y_Hf(-5) fits a point charge poorly, so its correction may be off by 0.2 eV, by a rough estimate.", "Ta_Hf–Y_Hf(+2) has a state in which atoms of the host have joined or left their sites to take the further holes, which isn't counted. It would lie under the less positive charges for a Fermi level below 0.68 eV.", "Ta_Hf(-3) has more electrons than such parts usually hold, near the conduction band, so some may be the host's own.", "Ta_Hf(-4) has more electrons than such parts usually hold, near the conduction band, so some may be the host's own.", "As the cell gives it, Y_Hf would also take the charge -5 within 0.5 eV of the conduction band. That isn't counted, as those electrons may be the host's own, and so may those of any level as near to that band.", "Y_Hf(+1) has a state in which atoms of the host have joined or left their sites to take the further holes, which isn't counted. It would lie under the less positive charges for a Fermi level below 0.85 eV. The state that is given lies 0.62 eV above it.", "Y_Hf(+2) has a state in which atoms of the host have joined or left their sites to take the further holes, which isn't counted. It would lie under the less positive charges for a Fermi level below 0.67 eV.", "In HSE06 the host traps a hole by itself, 0.34 eV from the band's edge, so a further one that a defect holds no more than 0.05 eV deeper isn't counted."]}, "run_times": ["search of many r²SCAN relaxations, four at a time, in the small cell, 15 runs (96 atoms): 1,054 to 3,272 s each on 16 vCPUs (AMD EPYC, Intel Xeon).", "r²SCAN relaxation, in the main cell, 74 runs: 63 to 602 s each on 8 vCPUs (AMD EPYC, Intel Xeon).", "HSE06 band edges, in the primitive cell (12 atoms): 27 s on 32 vCPUs (AMD EPYC).", "r²SCAN band edges, in the primitive cell, 2 runs (12 atoms): 9 to 48 s each on 32 vCPUs (AMD EPYC).", "HSE06 relaxation, in the main cell, 43 runs: 7 to 28 s each on one H100.", "r²SCAN relaxation, in the large cell: 78 s on 32 vCPUs (AMD EPYC).", "r²SCAN relaxation, in the large cell, 8 runs: 7 to 20 s each on one H100.", "PBE0 relaxation, in the main cell, 9 runs: 6 to 14 s each on one H100.", "PBE0 band edges, in the primitive cell (12 atoms): 24 s on 32 vCPUs (AMD EPYC)."]}